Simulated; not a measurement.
{"formula": "Li3CeBi2", "space_group": "P-3m1", "property": "electric field gradients and quadrupole couplings", "method": {"name": "r²SCAN", "program": "dft", "known_error": "In our tests on 74 crystals, none a known magnet or with a U, 83 quadrupole couplings lay typically 10% from the measured ones, but small ones can be far off, and in four salts with nearly degenerate d orbitals Fe's Mössbauer splittings were mostly 1.6 to 3 times too large."}, "notes": ["The gradients are for atoms at rest. Vzz is the tensor's principal value of largest size. A coupling is the size of eQVzz/h, for the isotope's tabulated quadrupole moment Q (Stone, IAEA, INDC(NDS)-0833, 2021, and for Bi arXiv:2503.19488). A site's number counts its element's sites in the structure's order. The gradients are calculated with harder PAW data than usual, which can change the gradients at elements other than Bi by about a tenth.", "Spin–orbit coupling is left out, which can move the gradients at and beside Ce and Bi. In our tests it moved some heavy elements' by next to nothing, and Bi's in Bi₂Se₃ by over half.", "The gradients are those of the magnetic state, whose order, uneven filling of the orbitals or slight distortion can give a site a gradient or an asymmetry that the structure's symmetry forbids. Where it makes a site's atoms differ, the largest is given. An NQR line leaves out the hyperfine field of that order, which would split it.", "The remaining notes are on the crystal's structure and ground state.", "r²SCAN leaves the 4f electron of trivalent Ce at the Fermi level, which can make an insulator a metal. A partly filled 4f shell has several states in r²SCAN, and a calculation can end in one that is up to 0.1 eV per atom above the lowest.", "The ground state's two gaps alone don't show whether spin–orbit coupling has inverted the bands.", "In our tests on intermetallic compounds and pnictides of trivalent Ce, HSE06 narrowed the gap in over a third, and widened it in most others. So the gap in r²SCAN can be too wide as well as too narrow.", "With spin–orbit coupling a gap in r²SCAN is usually too narrow, unless the bands are inverted, so it needn't be nearer the real one than the gap without.", "r²SCAN can choose the wrong magnetic order, or give one to a crystal that really has none."], "structure": {"cell": {"a": 4.716, "c": 7.541}, "sites": [["Li", "1a", 0, 0, 0], ["Li", "2d", "1/3", "2/3", 0.1429], ["Ce", "1b", 0, 0, 0.5], ["Bi", "2d", "1/3", "2/3", 0.754]], "relaxed_in": "r²SCAN", "starting_structure": "a measured one from the Crystallography Open Database"}, "values": {"sites": {"Li1": {"Vzz_1e21_V_per_m2": -0.018, "asymmetry": 0.0, "isotope": "7Li", "quadrupole_coupling_size_MHz": 0.018, "highest_NQR_line_MHz": 0.009}, "Li2": {"Vzz_1e21_V_per_m2": 0.015, "asymmetry": 0.01, "isotope": "7Li", "quadrupole_coupling_size_MHz": 0.015, "highest_NQR_line_MHz": 0.007}, "Ce": {"Vzz_1e21_V_per_m2": null}, "Bi": {"Vzz_1e21_V_per_m2": 4.14, "asymmetry": 0.02, "Vzz_axis": "along c (towards a neighbouring Li)", "isotope": "209Bi", "quadrupole_coupling_size_MHz": 42.2, "highest_NQR_line_MHz": 7.04}}}, "ground_state": {"method": "r²SCAN", "program": "dft", "energy_above_hull_meV_per_atom": 0, "magnetic_order": "antiferromagnetic"}, "notes_on_the_results": {"notes": ["In 10²¹ V/m², Vzz comes out as −1.74 (asymmetry 0.04) at Ce. That isn't given as a value, since the f shell may be partly filled, and this calculation can't be relied on for which of its orbitals are filled.", "By Löwdin's projections, Bi's p orbital along the axis of Vzz holds 1.45 electrons, and the two across it 1.46 each on average. These counts move charge from anions to cations, so they compare only between sites with like neighbours, and to about 0.03 electron. In our tests an imbalance of under 0.2 electron followed the gradient poorly."]}, "run_times": {"this_property": ["r²SCAN single point with electric field gradients (12 atoms, 160 k-points, spin-polarised, 800 eV cutoff): 71 s on 16 vCPUs (AMD EPYC).", "r²SCAN single point (12 atoms, 160 k-points, spin-polarised): 39 s on 16 vCPUs (AMD EPYC).", "Together these used 29 vCPU-minutes."]}}